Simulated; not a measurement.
{"formula": "TiAs", "space_group": "P6_3/mmc", "property": "core-level shift in X-ray photoemission", "of": {"line": "As 3d", "reference": "arsenic, in space group 166"}, "method": {"name": "r²SCAN without spin–orbit coupling, with a core electron lifted to the Fermi level on one atom in a supercell of 72 atoms, and the valence electrons relaxed (ΔSCF). Our own script subtracts the reference crystal's result", "program": "VASP 6.6.1", "known_error": "In our tests on 43 lines of metals it missed the measured shifts by 0.3 eV on average, and Pd's and Pt's in intermetallics were about 0.6 too high."}, "notes": ["The sites of As are numbered as the structure lists them, and a value without a site is the mean over its atoms.", "A positive shift is a higher binding energy than the reference's. The initial-state part is from the level's depth in the ground state, and the screening part is positive where the hole is screened less well than in the reference. Satellites, vibrations and surfaces are left out.", "The level's depth is from the crystal's own cell, and the screening part from two runs of the supercell with the same settings, with the hole and without. There the hole's atom is a species of its own, and the others may have softer PAW files.", "The reference was calculated at its measured structure."], "caution": "Some of these results are doubtful; see the notes after them.", "values": {"binding_energy_from_the_fermi_level_eV": 40.49, "binding_energy_shift_eV": -1.21, "initial_state_part_eV": -1.17, "screening_part_eV": -0.05, "binding_energy_from_the_fermi_level_by_site_eV": {"As1": 40.58, "As2": 40.4}, "binding_energy_shift_by_site_eV": {"As1": -1.12, "As2": -1.3}, "initial_state_part_by_site_eV": {"As1": -1.11, "As2": -1.22}, "screening_part_by_site_eV": {"As1": -0.01, "As2": -0.08}, "counted_from": "the Fermi level", "reference_counted_from": "the Fermi level"}, "structure": {"cell": {"a": 3.643, "c": 12.026}, "sites": [["Ti", "4f", "1/3", "2/3", 0.6175], ["As", "2a", 0, 0, 0], ["As", "2c", "1/3", "2/3", 0.25]], "relaxed_in": "r²SCAN", "starting_structure": "a calculated one from the Materials Project"}, "ground_state": {"method": "r²SCAN", "program": "our DFT code", "energy_above_hull_meV_per_atom": 0, "magnetic_order": "none"}, "notes_on_the_results": {"notes": ["In the supercell of the reference, arsenic, the hole raises the Fermi level by 0.2 eV, so these energies may all be too low by up to that much."]}, "run_times": {"this_property": ["VASP, r²SCAN ground state with its core levels, 2 runs: 33 s (2 atoms, 5,488 k-points) and 54 s (8 atoms, 784 k-points) on 16 vCPUs.", "VASP, r²SCAN ΔSCF core-level binding energy from a ground state and a core-hole run, 3 runs: from 2.6 min (32 atoms, 28 k-points) to 19 min (72 atoms, 3×3×3 k-mesh) on 16 vCPUs, summing to 38 min.", "Together these used 11 vCPU-hours.", "Its runs, timed or not, include those on its reference."]}}